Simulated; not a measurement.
{"formula": "C28H28CoN2O6", "space_group": "P-1", "property": "relaxed structure and formation energy", "method": {"name": "r²SCAN+rVV10", "program": "dft", "known_error": "On molecular and organic crystals with hydrogen in our tests, none with a Hubbard U, it put 14 formation energies 0.1 eV per atom below their measured enthalpies, and made volumes 5% too small, on average. Its competing phases and elements may have used any of our builds. Put on one zero, their energies agreed within 0.13 meV per atom in nine of ten, but about one magnetic run in fifty ended in another state."}, "notes": ["The hull is built from a list of measured and predicted phases of these elements, in the same method. Most of those were relaxed by a learned potential and then loosely by DFT, which in a few left the potential's cell as it was.", "In our tests the cohesive energies of 22 transition metals missed by 0.4 eV per atom on average, and a compound carries its elements' errors in proportion.", "The formation energy leaves out zero-point energy, which matters with so much hydrogen.", "The cohesive energy is relative to free atoms, and not to free molecules.", "An organic compound can lie far above the hull and still keep, since its bonds change only over high barriers.", "The groups are judged by their atoms' distances, and leave out bonds to metals.", "A label such as H1 counts that element's sites, in the structure's order.", "The formation energy is relative to N₂ molecules, H₂ molecules, ferromagnetic fcc Co (lower in r²SCAN+rVV10 than its usual form), graphite and O₂ molecules.", "Our list of phases has no other structure of this formula, so none was compared.", "Without a U, the gap in r²SCAN+rVV10 of a compound with moments on an open d shell can be several times too narrow.", "r²SCAN+rVV10 can choose the wrong magnetic order, or give one to a crystal that really has none."], "caution": "Some of these results are doubtful; see the notes after them.", "structure": {"cell": {"a": 6.058, "b": 9.358, "c": 10.827, "alpha": 97.94, "beta": 97.16, "gamma": 106.72}, "sites": [["N", "2i", 0.2484, 0.6293, 0.8806], ["H", "2i", 0.0355, 0.4391, 0.7506], ["H", "2i", 0.0919, 0.4068, 0.9072], ["H", "2i", 0.1035, 0.4888, 0.1301], ["H", "2i", 0.0918, 0.3269, 0.2831], ["H", "2i", 0.2997, 0.8078, 0.6705], ["H", "2i", 0.3355, 0.9044, 0.4755], ["H", "2i", 0.3412, 1.0041, 0.3345], ["H", "2i", 0.3811, 0.859, 0.9404], ["H", "2i", 0.3715, 0.6542, 0.3578], ["H", "2i", 0.4455, 0.369, 0.4429], ["H", "2i", 0.3867, 0.7563, 0.1589], ["H", "2i", 0.3981, 0.268, 0.1223], ["H", "2i", 0.4564, 0.5729, 0.754], ["H", "2i", 0.4692, 0.4558, 0.0904], ["Co", "1a", 0, 0, 0], ["C", "2i", 0.027, 0.1137, 0.7181], ["C", "2i", 0.036, 0.1723, 0.6008], ["C", "2i", 0.0563, 0.4883, 0.8507], ["C", "2i", 0.0763, 0.2885, 0.3722], ["C", "2i", 0.1428, 0.7892, 0.6018], ["C", "2i", 0.1622, 0.8455, 0.4909], ["C", "2i", 0.1902, 0.9767, 0.2582], ["C", "2i", 0.2216, 0.7622, 0.9259], ["C", "2i", 0.2397, 0.1392, 0.8051], ["C", "2i", 0.2568, 0.2547, 0.5742], ["C", "2i", 0.2728, 0.31, 0.4602], ["C", "2i", 0.4557, 0.2255, 0.7735], ["C", "2i", 0.463, 0.2804, 0.664], ["C", "2i", 0.4731, 0.6201, 0.8542], ["O", "2i", 0.0327, 0.7766, 0.9501], ["O", "2i", 0.2311, 0.031, 0.1609], ["O", "2i", 0.2523, 0.0882, 0.9085]], "relaxed_in": "r²SCAN+rVV10", "before_relaxation": {"source": "a measured one from the Crystallography Open Database", "space_group": "P-1", "cell": {"a": 6.246, "b": 9.551, "c": 11.301, "alpha": 97.11, "beta": 96.87, "gamma": 106.95}, "sites": [["N", "2i", 0.2415, 0.6373, 0.8746], ["H", "2i", 0.0313, 0.461, 0.7624], ["H", "2i", 0.0833, 0.4304, 0.8942], ["H", "2i", 0.0829, 0.4786, 0.135], ["H", "2i", 0.0966, 0.3129, 0.317], ["H", "2i", 0.255, 0.8128, 0.6411], ["H", "2i", 0.291, 0.8999, 0.4615], ["H", "2i", 0.321, 0.99, 0.318], ["H", "2i", 0.355, 0.848, 0.931], ["H", "2i", 0.4043, 0.6696, 0.3459], ["H", "2i", 0.4156, 0.3541, 0.4575], ["H", "2i", 0.4186, 0.7535, 0.1676], ["H", "2i", 0.4258, 0.2781, 0.1232], ["H", "2i", 0.4523, 0.5974, 0.7651], ["H", "2i", 0.4999, 0.4452, 0.1069], ["Co", "1a", 0, 0, 0], ["C", "2i", 0.0322, 0.116, 0.727], ["C", "2i", 0.0444, 0.1717, 0.612], ["C", "2i", 0.0523, 0.501, 0.8467], ["C", "2i", 0.0845, 0.2788, 0.3903], ["C", "2i", 0.126, 0.797, 0.5844], ["C", "2i", 0.1477, 0.8496, 0.4763], ["C", "2i", 0.1802, 0.9711, 0.2491], ["C", "2i", 0.2169, 0.7664, 0.9183], ["C", "2i", 0.2367, 0.1438, 0.8109], ["C", "2i", 0.2568, 0.2513, 0.5857], ["C", "2i", 0.274, 0.3031, 0.474], ["C", "2i", 0.4474, 0.2269, 0.7784], ["C", "2i", 0.4561, 0.2774, 0.6716], ["C", "2i", 0.4607, 0.627, 0.8503], ["O", "2i", 0.0368, 0.7822, 0.9404], ["O", "2i", 0.224, 0.0243, 0.156], ["O", "2i", 0.2474, 0.0978, 0.9137]]}}, "values": {"formation_energy_eV_per_atom": -0.22, "energy_above_hull_meV_per_atom": 172, "cohesive_energy_eV_per_atom": 5.03, "band_gap_eV": 1.26, "gap_is_direct": true, "least_direct_gap_eV": 1.26, "density_g_per_cm3": 1.59, "volume_Å3_per_atom": 8.82, "magnetic_order": "ferromagnetic", "kind_of_order_is_decided_in_this_method": false, "net_moment_μB_per_formula_unit": 3.0, "covalent_groups_of_non_metals_per_formula_unit": {"C3H7NO": 2, "C11H7O2": 2}, "dimensions_of_bonding": 0, "is_polar": false, "nearest_neighbours_Å": {"H–C": 1.08, "C–O": 1.25, "N–C": 1.33, "C–C": 1.36, "Co–O": 1.97}, "neighbours": {"N": "3 C (1 at 1.33 and 2 at 1.45 Å)", "H1, H2, H3, H4, H5, H6, H7, H8, H9, H10, H11, H12, H13 and H14": "1 C at 1.08 to 1.10 Å", "Co": "6 O (2 at 1.97, 2 at 2.02 and 2 at 2.16 Å) [CoO₆ octahedron]", "C1, C2 and C10": "3 C at 1.41 to 1.45 Å", "C3 and C14": "3 H at 1.08 to 1.09 Å and 1 N at 1.45 Å", "C4, C5, C6, C11, C12 and C13": "1 H at 1.08 to 1.09 Å and 2 C at 1.36 to 1.44 Å (C–C–C 119 to 122°)", "C7": "1 H at 1.10 Å, 1 O at 1.25 Å and 1 C at 1.42 Å (O–C–C 128°)", "C8": "1 H at 1.09 Å, 1 O at 1.25 Å and 1 N at 1.33 Å (O–C–N 124°)", "C9": "1 O at 1.28 Å and 2 C at 1.44 Å", "O1, O2 and O3": "1 C at 1.25 to 1.28 Å and 1 Co at 1.97 to 2.16 Å (C–O–Co 120 to 129°)"}, "lowest_mixture_of_other_formulas": [{"formula": "C", "share_of_atoms": 0.392}, {"formula": "NH3·H2O", "space_group": "Pbca", "share_of_atoms": 0.215, "formation_energy_eV_per_atom": -0.675}, {"formula": "CH4", "space_group": "I-43m", "share_of_atoms": 0.192, "formation_energy_eV_per_atom": -0.258, "structure_is_from": "the Materials Project"}, {"formula": "H2O", "space_group": "R-3", "share_of_atoms": 0.185, "formation_energy_eV_per_atom": -1.067, "structure_is_from": "the Materials Project"}, {"formula": "Co", "share_of_atoms": 0.015}], "energy_above_that_mixture_meV_per_atom": 172}, "measured": ["Measured at an unlisted temperature: a = 6.246 Å, b = 9.551 Å, c = 11.301 Å, α = 97.11°, β = 96.87° and γ = 106.95° (Asgharpour et al., RSC Adv., 2016; COD 7226702). The relaxed volume is 9.2% smaller. In the measured cell, the relaxed fractional coordinates put every atom but H within 0.25 Å of its measured place, and every H within 0.43 Å. A measured place of H is often rough, above all where it was found with X-rays, which hardly see H and put it too near the atom that it is bonded to."], "notes_on_the_results": {"notes": ["DFT reaches this structure both by itself and after a learned potential has taken the relaxation's first steps. No distortion of lower symmetry was looked for, except any that an order of spins or orbitals brings, so the crystal may be unstable against one.", "The lowest orders that were compared lie within 1 meV per magnetic atom of each other, so in this method the crystal would order only below about 10 K, if at all, unless other pairs of spins couple more strongly.", "Its volume ends 9% smaller than in the measured structure from which it began. The calculation leaves out thermal and zero-point expansion.", "The strongest bonds, judged by their lengths, form separate CoC₂₈O₆N₂H₂₈ groups, and the shortest contact between those is H–H at 2.21 Å. Between atoms other than H it is C–O at 3.25 Å.", "The magnetic order is undecided, since the lowest states are too close to rank with confidence.", "With one of its ions in another spin state, the crystal lies about as low, and the real one may be in that state.", "The band gap is direct, at Γ. Both edges of the gap belong to the minority spin. The valence bands are as high at the zone-boundary point k = (0, 0.5, 0), to within 0.01 eV. Here k is in the reciprocal axes of the conventional cell."]}, "run_times": {"relaxation_and_ground_state": ["The learned potential PET-OMat, first guess at the structure, which DFT may not use (65 atoms): 31 s on 4 vCPUs (Intel Xeon).", "r²SCAN+rVV10 single point, 17 runs: from 4 s (65 atoms, 12 k-points, light settings) to 76 s (65 atoms, 72 k-points, spin-polarised) on 16 vCPUs, summing to 7.1 min.", "r²SCAN+rVV10 relaxation, 10 runs (spin-polarised): from 24 s (65 atoms, 12 k-points, 10 steps) to 2.7 min (65 atoms, 16 k-points, 14 steps) on 16 vCPUs, summing to 12 min.", "r²SCAN+rVV10 single point with band energies, 2 runs (65 atoms, 72 k-points, spin-polarised): 67 s (bands at 14 k-points) and 1.7 min (bands at 81 k-points) on 16 vCPUs (Intel Xeon).", "Together these used 6.0 vCPU-hours."]}}